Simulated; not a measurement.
{"material": "amorphous SiO₂/largely crystalline HfO₂ with an oxide layer of 75% P and 25% Pr", "family": "dipole layers between amorphous silica and largely crystalline hafnia", "design": {"dopant": "P", "codopant": "Pr", "share": 25}, "added_cations_1e14_per_cm2": {"P": 5.44, "Pr": 1.81}, "method": "Learned potentials made this structure. NEP89 quenched the two films, and PET-MAD relaxed them, and then, with every mass set to 25 u, melted the middle of the stack at 5000 K, held it at 3200 K for 4.5 ps, cooled it to 1400 K in 9 ps and then to 100 K, and relaxed it. r²SCAN in our DFT code at 500 eV (PAW, Γ point, dipole correction) then relaxed it for up to 12 steps, towards 0.12 eV/Å. Atoms tagged 0 stayed where the potentials put them, and those tagged 2 moved as one body. The undoped stacks' and crystalline oxides' values were calculated beforehand in our DFT code, with the same PAW files. A threshold shift is the vacuum step of a blank, which is the same stack with a layer of HfO₂, less this stack's. The learned potential is poor for open 4f shells, so it melted La in place of Pr, and only the DFT relaxation tells the two apart. There Pr is trivalent, with its 4f electrons held in the core, so their levels are left out of the gap. In trials with P alone, no chain of bonds joined the silica to the hafnia in 3 of 16 cells. The shift of such a cell is that of two separate faces with the oxide between them, and not of a bonded gate stack.", "check_against_measurements": "This method missed its check: for six elements, differences between mean shifts were 0.32 V off, where 0.25 was allowed and predicting no change gives 0.44. That supports a large change's direction, and not its size. The other quantities are unchecked. No measured shift was compared for P. No measured shift was compared for Pr.", "limits": "There is no silicon channel, gate metal or fixed charge, and the layer was put at the interface by hand. The potentials have no explicit long-range electrostatics. PET-MAD's energies favour large dipoles more than r²SCAN's do, so it probably exaggerates differences between layers. The slab's free faces can set its gap. The melt's height is fixed by an assumed volume for each oxide, which the added thickness mostly repeats.", "note": "This is one small glass. Its step scatters from glass to glass by 0.6 to 1.2 V, depending on the layer, so only the mean of many is a prediction. A state's shares are as our DFT code divides it among the atoms, and another division would give other shares.", "caution": "Some of these results are doubtful; see the notes after them.", "zero_of_the_shifts": "The blank only adds HfO₂ to HfO₂, which should shift nothing, yet its vacuum step lies 0.26 ± 0.05 V from that of the stack with no layer, for an unknown cause. So the zero of these shifts is unsure by about that much, and those from the blank were mostly more negative than the measured ones.", "threshold_shift_of_all_cells_V": {"mean": -0.481, "standard_error": 0.098, "cells": 127, "mean_from_the_stack_with_no_layer": -0.208}, "r2SCAN": {"vacuum_step_hafnia_less_silica_eV": -1.437, "slab_gap_eV": 4.241, "highest_filled_state_shares": {"O": 0.95, "Si": 0.0, "Hf": 0.04, "P": 0.01, "Pr": 0.0}, "lowest_empty_state_shares": {"O": 0.37, "Si": 0.0, "Hf": 0.63, "P": 0.0, "Pr": 0.0}, "threshold_shift_V": -0.148, "largest_force_left_eV_per_angstrom": 0.108, "dopants": {"P": {"effective_coordination_number": 3.95, "oxygen_bond_angstrom": 1.538, "share_of_its_oxygens_on_Si": 0.04, "share_of_its_oxygens_on_Hf": 0.7}, "Pr": {"effective_coordination_number": 4.13, "oxygen_bond_angstrom": 2.319, "share_of_its_oxygens_on_Si": 0.44, "share_of_its_oxygens_on_Hf": 0.11}}, "Si_O_Si_bridges": 46, "oxygens_on_one_Si": 4, "O_O_bonds": 0}, "structure_from_the_learned_potentials": {"cell_angstrom": [10.5, 10.5, 30.0], "elements": "O O Si O O O O Si O O O Si O O O Si O Si Si O O O O O O O Si O Si Si O O O Si O O Si O Si O Si O O O O Si O O Si O Si O O O O Si O O Si O O Si Si O O Si Si O Si Si O O O Hf O Hf O Hf Hf Hf Hf Hf O O O O O Hf O O O O O O O Hf O Hf O Hf O Hf O O Hf O Hf O Hf O O O Hf O O O O Hf O O O O O Hf O Hf Hf O O O Hf O Hf O O O O Hf O Hf O O O O O O P O O O O O O O O O P O Pr P P O P O P O Pr O O O", "tags": "01110110011110011111010011011001010100000110011000001100011110110000110111122212122222121112121122212221112212111122212212121121121111112222212111111111111111111111111111", "positions_angstrom": [[8.967, 6.445, 8.173], [10.01, 10.061, 12.795], [1.364, 3.2, 11.848], [5.07, 6.755, 9.732], [9.405, 0.626, 8.06], [8.15, 4.172, 12.822], [9.129, 4.969, 10.278], [9.169, 3.607, 6.304], [5.308, 5.463, 5.346], [5.152, 3.301, 13.316], [7.524, 9.025, 12.415], [7.702, 7.5, 11.884], [3.918, 7.951, 11.73], [7.286, 8.563, 7.937], [1.901, 3.538, 7.586], [0.746, 0.148, 11.911], [8.357, 0.055, 10.354], [2.024, 4.326, 8.979], [9.654, 10.297, 9.409], [2.918, 9.458, 9.719], [4.008, 9.13, 7.426], [3.594, 4.728, 9.12], [6.119, 5.39, 7.778], [0.86, 5.498, 8.847], [4.493, 0.066, 11.462], [7.843, 1.042, 12.804], [3.455, 10.267, 8.422], [8.953, 2.512, 10.933], [3.362, 9.398, 11.282], [6.698, 5.622, 6.226], [3.082, 10.198, 5.264], [0.428, 0.162, 10.315], [2.336, 0.606, 7.598], [8.445, 10.048, 13.208], [7.866, 4.524, 5.879], [1.026, 1.688, 12.281], [9.377, 0.523, 6.433], [7.292, 7.122, 5.871], [1.704, 3.716, 5.984], [3.676, 7.601, 5.131], [1.979, 0.696, 6.003], [2.052, 9.736, 12.176], [6.271, 6.787, 12.163], [3.804, 6.419, 7.31], [4.608, 0.813, 8.944], [4.114, 3.735, 12.199], [6.426, 1.746, 10.646], [8.884, 2.026, 5.98], [8.414, 7.812, 8.848], [9.402, 3.874, 7.89], [4.685, 5.792, 8.502], [0.396, 0.261, 5.855], [1.582, 3.4, 10.244], [2.586, 3.704, 12.744], [2.661, 4.949, 5.421], [9.754, 5.168, 8.794], [0.123, 4.007, 5.622], [0.11, 4.168, 12.256], [7.872, 1.351, 11.163], [4.269, 5.273, 11.731], [7.796, 7.534, 10.28], [7.172, 8.71, 6.303], [9.11, 4.005, 11.568], [4.119, 2.659, 10.951], [8.358, 9.813, 5.934], [4.127, 9.036, 5.81], [3.829, 6.07, 5.728], [2.122, 2.226, 5.427], [4.886, 6.699, 11.348], [4.883, 1.316, 10.485], [5.762, 9.239, 5.637], [9.73, 8.744, 9.004], [0.553, 4.577, 21.153], [7.099, 3.676, 19.496], [4.262, 7.196, 17.803], [3.899, 9.452, 23.335], [0.397, 5.571, 24.815], [2.146, 1.616, 24.438], [7.72, 8.172, 18.75], [7.394, 4.208, 23.345], [5.868, 6.472, 20.915], [2.147, 6.868, 24.443], [9.137, 5.619, 22.863], [7.399, 8.016, 24.869], [9.135, 0.368, 22.852], [0.397, 8.014, 24.865], [3.985, 6.934, 21.185], [0.396, 4.205, 23.34], [5.958, 8.443, 19.728], [9.77, 1.761, 18.793], [7.378, 9.953, 21.278], [5.65, 8.338, 23.054], [2.344, 2.549, 19.69], [2.146, 5.618, 22.859], [2.615, 8.536, 16.701], [0.27, 0.656, 17.357], [7.394, 2.763, 24.867], [7.396, 9.454, 23.335], [9.143, 3.092, 23.051], [9.314, 5.94, 20.749], [9.146, 8.338, 23.051], [0.395, 9.453, 23.336], [7.391, 0.321, 24.809], [0.529, 7.122, 20.933], [0.348, 8.578, 19.477], [0.458, 9.722, 21.2], [9.142, 1.618, 24.437], [5.645, 3.092, 23.053], [2.002, 0.602, 20.775], [5.648, 5.62, 22.861], [4.693, 3.218, 18.856], [9.04, 4.302, 19.572], [0.325, 3.304, 19.555], [4.236, 1.544, 20.639], [3.898, 0.318, 24.808], [2.148, 3.089, 23.048], [0.397, 2.762, 24.86], [8.974, 0.69, 20.634], [5.644, 0.369, 22.849], [3.897, 8.013, 24.865], [7.246, 4.658, 21.245], [2.147, 8.339, 23.051], [2.299, 7.92, 19.132], [5.648, 6.867, 24.448], [5.768, 5.377, 19.26], [4.162, 5.167, 17.861], [5.644, 1.614, 24.438], [4.057, 9.688, 18.483], [3.854, 4.017, 21.138], [0.388, 0.321, 24.808], [5.494, 10.264, 20.561], [9.0, 0.814, 16.416], [2.282, 6.125, 20.804], [9.071, 9.688, 19.268], [2.667, 5.211, 19.125], [0.301, 1.766, 21.04], [7.393, 5.572, 24.825], [9.145, 6.869, 24.447], [3.893, 2.761, 24.867], [3.897, 4.205, 23.342], [2.144, 0.366, 22.855], [0.605, 4.248, 17.76], [3.896, 5.571, 24.817], [7.96, 5.224, 15.41], [0.827, 7.646, 15.158], [3.74, 9.705, 21.254], [7.118, 5.328, 16.689], [8.968, 6.885, 12.619], [1.36, 10.463, 18.958], [7.371, 9.498, 17.133], [2.85, 4.245, 16.578], [7.44, 4.041, 17.503], [9.48, 7.115, 18.997], [0.189, 8.858, 17.311], [1.13, 10.201, 15.59], [7.267, 1.766, 20.09], [1.397, 3.716, 16.551], [5.631, 5.122, 16.305], [9.984, 5.816, 14.252], [1.161, 8.769, 16.089], [3.81, 2.912, 20.075], [0.703, 4.086, 15.263], [3.386, 8.411, 18.111], [8.218, 9.686, 14.781], [7.744, 0.008, 16.056], [7.754, 7.203, 20.762], [6.928, 3.069, 14.464], [7.362, 6.65, 17.398], [1.414, 2.171, 16.753], [6.657, 0.967, 15.643]]}, "structure_after_r2SCAN": {"cell_angstrom": [10.5, 10.5, 30.0], "elements": "O O Si O O O O Si O O O Si O O O Si O Si Si O O O O O O O Si O Si Si O O O Si O O Si O Si O Si O O O O Si O O Si O Si O O O O Si O O Si O O Si Si O O Si Si O Si Si O O O Hf O Hf O Hf Hf Hf Hf Hf O O O O O Hf O O O O O O O Hf O Hf O Hf O Hf O O Hf O Hf O Hf O O O Hf O O O O Hf O O O O O Hf O Hf Hf O O O Hf O Hf O O O O Hf O Hf O O O O O O P O O O O O O O O O P O Pr P P O P O P O Pr O O O", "tags": "01110110011110011111010011011001010100000110011000001100011110110000110111122212122222121112121122212221112212111122212212121121121111112222212111111111111111111111111111", "positions_angstrom": [[8.967, 6.445, 8.173], [10.066, 10.061, 12.78], [1.339, 3.19, 11.821], [5.099, 6.738, 9.736], [9.405, 0.626, 8.06], [7.957, 4.122, 12.629], [9.139, 4.978, 10.272], [9.169, 3.607, 6.304], [5.308, 5.463, 5.346], [5.047, 3.252, 13.413], [7.612, 8.968, 12.531], [7.78, 7.474, 11.908], [3.961, 7.928, 11.73], [7.286, 8.563, 7.937], [1.901, 3.538, 7.586], [0.791, 0.134, 11.882], [8.37, 0.025, 10.358], [2.018, 4.328, 8.975], [9.661, 10.287, 9.402], [2.943, 9.44, 9.715], [4.008, 9.13, 7.426], [3.585, 4.739, 9.128], [6.119, 5.39, 7.778], [0.86, 5.498, 8.847], [4.53, 0.045, 11.451], [7.874, 1.05, 12.76], [3.455, 10.267, 8.422], [8.996, 2.49, 10.859], [3.407, 9.374, 11.272], [6.698, 5.622, 6.226], [3.082, 10.198, 5.264], [0.449, 0.152, 10.293], [2.336, 0.606, 7.598], [8.502, 10.094, 13.203], [7.866, 4.524, 5.879], [1.088, 1.67, 12.263], [9.377, 0.523, 6.433], [7.292, 7.122, 5.871], [1.704, 3.716, 5.984], [3.676, 7.601, 5.131], [1.979, 0.696, 6.003], [2.081, 9.7, 12.15], [6.334, 6.781, 12.171], [3.804, 6.419, 7.31], [4.608, 0.813, 8.944], [4.11, 3.72, 12.227], [6.445, 1.742, 10.607], [8.884, 2.026, 5.98], [8.414, 7.812, 8.848], [9.402, 3.874, 7.89], [4.685, 5.792, 8.502], [0.396, 0.261, 5.855], [1.545, 3.394, 10.222], [2.544, 3.789, 12.676], [2.661, 4.949, 5.421], [9.754, 5.168, 8.794], [0.123, 4.007, 5.622], [0.049, 4.11, 12.285], [7.893, 1.352, 11.129], [4.353, 5.248, 11.756], [7.824, 7.58, 10.3], [7.172, 8.71, 6.303], [9.067, 3.98, 11.526], [4.123, 2.638, 10.98], [8.358, 9.813, 5.934], [4.127, 9.036, 5.81], [3.829, 6.07, 5.728], [2.122, 2.226, 5.427], [4.949, 6.679, 11.357], [4.9, 1.31, 10.485], [5.762, 9.239, 5.637], [9.739, 8.74, 8.98], [1.202, 4.839, 21.004], [7.712, 3.91, 19.378], [4.864, 7.409, 17.584], [4.539, 9.73, 23.193], [1.038, 5.849, 24.673], [2.786, 1.894, 24.297], [8.311, 8.404, 18.639], [8.034, 4.486, 23.203], [6.466, 6.749, 20.77], [2.787, 7.146, 24.301], [9.777, 5.897, 22.722], [8.039, 8.294, 24.728], [9.775, 0.646, 22.71], [1.037, 8.292, 24.724], [4.587, 7.201, 21.064], [1.037, 4.483, 23.199], [6.546, 8.705, 19.631], [10.378, 1.98, 18.648], [8.035, 10.198, 21.144], [6.29, 8.616, 22.912], [2.988, 2.797, 19.557], [2.786, 5.896, 22.718], [3.145, 8.646, 16.473], [0.851, 0.872, 17.194], [8.034, 3.041, 24.726], [8.036, 9.732, 23.194], [9.783, 3.37, 22.91], [9.939, 6.186, 20.602], [9.786, 8.616, 22.909], [1.036, 9.731, 23.195], [8.031, 0.599, 24.668], [1.147, 7.376, 20.802], [0.964, 8.803, 19.329], [1.107, 9.969, 21.053], [9.782, 1.896, 24.296], [6.285, 3.37, 22.912], [2.651, 0.831, 20.61], [6.288, 5.898, 22.72], [5.343, 3.466, 18.733], [9.664, 4.504, 19.486], [0.938, 3.521, 19.44], [4.888, 1.823, 20.524], [4.538, 0.596, 24.666], [2.788, 3.367, 22.907], [1.037, 3.04, 24.719], [9.618, 0.922, 20.477], [6.284, 0.647, 22.708], [4.537, 8.291, 24.724], [7.857, 4.901, 21.11], [2.787, 8.617, 22.909], [2.893, 8.128, 18.93], [6.288, 7.145, 24.306], [6.4, 5.652, 19.114], [4.798, 5.396, 17.714], [6.285, 1.892, 24.296], [4.603, 9.9, 18.204], [4.483, 4.285, 21.0], [1.029, 0.599, 24.666], [6.175, 10.572, 20.448], [9.566, 0.896, 16.289], [2.902, 6.377, 20.652], [9.693, 9.9, 19.139], [3.337, 5.462, 18.982], [0.938, 2.004, 20.9], [8.034, 5.85, 24.684], [9.786, 7.147, 24.305], [4.534, 3.039, 24.726], [4.537, 4.483, 23.2], [2.784, 0.644, 22.714], [1.295, 4.445, 17.676], [4.537, 5.849, 24.675], [8.627, 5.392, 15.266], [1.266, 7.853, 14.997], [4.396, 9.997, 21.1], [7.792, 5.556, 16.535], [9.07, 6.817, 12.562], [1.955, 10.712, 18.804], [7.788, 9.845, 17.213], [3.511, 4.396, 16.461], [8.096, 4.32, 17.418], [10.082, 7.33, 18.856], [0.766, 9.077, 17.173], [1.695, 10.392, 15.414], [7.858, 1.977, 19.955], [2.029, 3.946, 16.416], [6.302, 5.288, 16.125], [10.54, 6.037, 14.059], [1.688, 8.964, 15.915], [4.445, 3.173, 19.943], [1.332, 4.459, 15.186], [3.957, 8.61, 17.872], [8.34, 9.872, 14.806], [8.173, 0.292, 16.078], [8.374, 7.452, 20.632], [6.942, 3.35, 14.464], [7.974, 6.913, 17.196], [1.959, 2.394, 16.523], [7.177, 1.384, 15.789]]}, "notes_on_the_results": {"known_limit": "Where our DFT code holds a lanthanide's 4f shell in the core, it uses pslibrary's PAW files with an added f projector. That projector was set by agreement with VASP, so a repeat in VASP isn't wholly independent. "}, "run_times": ["melt and quench of 2 cells with the learned potential PET-MAD, 64 runs (170 atoms): 2,153 to 7,219 s each on 4 vCPUs (AMD EPYC, Intel Xeon).", "r²SCAN relaxation in our DFT code, 128 runs (170 atoms): 154 to 1,458 s each on 16 vCPUs (AMD EPYC, Intel Xeon).", "HSE06 single point in our DFT code, 4 runs (170 atoms): 589 to 889 s each on 16 vCPUs (AMD EPYC, Intel Xeon)."]}